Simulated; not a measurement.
{"formula": "CsLiBeI4", "space_group": "P2_1/m", "property": "orbital make-up of the electronic states", "method": {"name": "r²SCAN+rVV10, with Löwdin's projections of the states", "program": "our DFT code", "known_error": "In our tests on 61 crystals, our DFT code and VASP agreed within 0.05 eV on a centre and 1 point on a share nine times in ten, but another choice of orbitals often changes a share by 10 to 60% of itself, and typically moves a centre by 0.1 eV, or by 0.3 for an early metal's d and 0.7 for a metal's p."}, "notes": ["Our DFT code projects the states on free atoms' orbitals, made orthogonal by Löwdin's method, and our own script averages over energy, so counts and shares are approximate.", "A shell's centre is the mean energy of the middle 80% of its filled states, over all its element's atoms, and its marks are the means around their 10% and 90% points. Its count includes its share of the bonds, so a formally empty shell has one too.", "Energies are from the valence-band top, and states are counted down to −17 eV. A shell may have gaps between its marks, so its centre is a mean and needn't be a level. Weight in a distant band can pull a mark far out, and the centre too.", "The shares of the highest filled and the lowest empty state are means over any states that are degenerate with them. Those within 0.3 eV can differ, since a flatter band nearby can outweigh that state.", "The empty d shell of Cs isn't projected on, so the other atoms' shares take in part of that weight.", "These states are calculated without spin–orbit coupling, which would split Cs 5p and I 5p.", "The remaining notes are on the crystal's structure and ground state.", "The gap of a halide in r²SCAN+rVV10 is typically 25 to 35% too narrow, by our tests.", "With spin–orbit coupling a gap in r²SCAN+rVV10 is usually too narrow, so it needn't be nearer the real one than the gap without."], "caution": "Some of these results are doubtful; see the notes after them.", "values": {"filled_shells": {"Cs 5p": {"electrons_per_atom": 6.0, "centre_eV": -7.94, "lower_mark_eV": -8.0, "upper_mark_eV": -7.9}, "I 5p": {"electrons_per_atom": 5.4, "centre_eV": -1.72, "lower_mark_eV": -3.3, "upper_mark_eV": -0.7}}, "shares_within_0.3_eV_of_the_valence_band_top_percent": {"I 5p": 99, "the rest": 1}, "shares_within_0.3_eV_of_the_conduction_band_bottom_percent": {"I 5p": 9, "the rest": 91}, "shares_of_the_highest_filled_state_percent": {"I 5p": 100}, "shares_of_the_lowest_empty_state_percent": {"I 5p": 11, "the rest": 89}}, "structure": {"cell": {"a": 6.593, "b": 8.118, "c": 10.31, "beta": 109.74}, "sites": [["Cs", "2e", 0.1991, 0.25, 0.4034], ["Li", "2e", 0.1945, 0.25, 0.8505], ["Be", "2e", 0.6558, 0.25, 0.8032], ["I", "2e", 0.8092, 0.25, 0.6146], ["I", "2e", 0.9508, 0.25, 1.0162], ["I", "4f", 0.4328, 0.0066, 0.7773]], "relaxed_in": "r²SCAN+rVV10", "starting_structure": "a calculated one from the Alexandria database"}, "ground_state": {"method": "r²SCAN+rVV10", "program": "our DFT code", "energy_above_hull_meV_per_atom": 22, "magnetic_order": "none"}, "notes_on_the_results": {"notes": ["The highest energy at which Cs 5p holds most of the states is −7.90 eV, and the next band begins 3.55 eV above that.", "The rest of the states lies in shells that aren't named, such as most elements' outer s, or in no orbital, as between the atoms. At the conduction-band bottom it is so large that the named shells are a poor description. Most metals' empty p shells aren't projected on, so their neighbours' counts and shares take in part of that weight."]}, "run_times": {"this_property": ["Our DFT code, r²SCAN+rVV10 single point with density of states (14 atoms, 36 k-points, 378-point k-mesh for the density of states): 41 s on 16 vCPUs (Intel Xeon)."]}}